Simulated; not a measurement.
{"title": "Infrared bands before and after a step. SiH₂Cl₂(g) → SiHCl₂* + H*, at the two atoms of one dimer (bare Si and bare Si) on Si₀.₇₅Ge₀.₂₅(001)-2×1", "sort": "dissociative adsorption", "process": "epitaxy on Si₀.₇₅Ge₀.₂₅ from the vapour, or its doping, pretreatment or contamination", "equation": "SiH₂Cl₂(g) → SiHCl₂* + H*", "surface": "Si₀.₇₅Ge₀.₂₅(001)-2×1: rows of dimers, eight to a cell. It is clean. The site is the two atoms of one dimer (Si and Si), which are bare. In the equation, * marks a group on the surface.", "molecules": ["dichlorosilane"], "series": [{"series": "dissociative adsorption, as the crystal changes (reaction: SiH₂Cl₂(g) → SiHCl₂* + H*; face: (001)-2×1; cover of the other sites: none; site: the two atoms of one dimer)", "what_changes": "the crystal", "here": "Si₀.₇₅Ge₀.₂₅, at the two atoms of one dimer (bare Si and bare Si)"}, {"series": "dissociative adsorption, as the strain changes (reaction: SiH₂Cl₂(g) → SiHCl₂* + H*; crystal: Si₀.₇₅Ge₀.₂₅; face: (001)-2×1; cover of the other sites: none; at the two atoms of one dimer (bare Si and bare Si))", "what_changes": "the strain", "here": "none"}, {"series": "dissociative adsorption, as the reaction changes (crystal: Si₀.₇₅Ge₀.₂₅; face: (001)-2×1; cover of the other sites: none; at the two atoms of one dimer (bare Si and bare Si))", "what_changes": "the reaction", "here": "SiH₂Cl₂(g) → SiHCl₂* + H*"}], "method": {"structures": "The slab has 7 atomic layers, and was built at the weighted mean of the r²SCAN+rVV10 lattice constants of Si and Ge. Its atoms are in one fixed random arrangement, apart from the site's, and other arrangements would give other values. Its lowest two layers are held, as is the underside's ending of H. The top's reconstruction and cover were chosen, and weren't tested against others. A learned potential (or in a few steps a rule) proposed the step's product, and r²SCAN+rVV10 in our DFT code relaxed it and the surface before the step. Lower forms may exist. The periodic cell is 15.53 by 15.53 Å at 90°, with about 10 Å of vacuum along z. For this record each method relaxed all but the 64 held atoms again, in that same cell, by our quasi-Newton optimiser on VASP's forces, to 0.015 eV/Å unless a doubt says otherwise.", "dft": "Plane-wave PAW DFT in VASP 6.6.1, with a cutoff of 520 eV, the single k-point (0.25, 0.25), Gaussian smearing of 0.02 eV, a dipole correction, and no spin unless a note says so. The slab's Ge has no semicore shells, but for some or all of the atoms that move. A value is r²SCAN+rVV10's unless it names another method.", "vibrations": "Each method's force constants are from central differences of its forces, at ±0.03 Å, or ±0.015 Å for an H on C, N, O, F or another H. Only the atoms whose positions are listed move: the added and the reacting groups, some other groups whose bond to H the step stretches, shortens or turns, and some of the atoms that hold them. The others are held in place, and atoms that a translation of the slab relates share their constants.", "bands": "A band gathers nearby modes with one assignment, and gives their summed intensity and their mean wavenumber, weighted by the intensities of r²SCAN+rVV10's modes. Another method's modes, and those with every moving H replaced by D, are matched by overlap, and left out where that is poor. Modes under 300 cm⁻¹ aren't given, nor the slab's own, nor most that are dark because like groups move out of phase. A band's coupling is the kinetic energy that the held neighbours would have as free masses, as a share of its own. It's stated from 4%, where the band is less sure, and the band is left out from 8%, or from 30% for a ligand's own motion. Some that are given still lie among the slab's own phonons, and would mix with them.", "assignments": "Our code makes the assignments, by each bond's share of the potential energy and the bends' kinetic energies. Shares are rough for bends, and for bonds in a ring or a bridge, so a name with a share under half is unsure too. “On” lists a group's bonded neighbours, and a dash says nothing of a bond's order. Symmetric and antisymmetric compare a bridge's bonds to like atoms, and otherwise the like bonds of the atom that is named first. A force constant is the Cartesian one between the bond's two atoms, along the bond, and not a valence one.", "intensities": "An intensity is the usual double-harmonic one, per mole of cells, for only the named directions of the field. The normal one is from the slope of the whole cell's dipole, so it includes the slab's screening, and is that for a field in the vacuum. That slope is found from the forces in fields of ±0.1 V/Å. The in-plane one sums both directions, from PBEsol's Born charges by perturbation theory, with no dipole correction. These are rough on so few k-points, and what their sum misses zero by is taken off the slab's own heavy atoms. ", "anharmonicity": "“With anharmonicity” is an estimate for stretches of H, which takes each bond as a Morse oscillator whose exponent is from DFT's forces at ±0.06 Å, with one exponent for all of a carbon's H. It's rough for hydrogen-bonded groups."}, "known_errors": ["Against 31 measured bands of groups on semiconductors, r²SCAN+rVV10's wavenumbers (with anharmonicity for stretches of H, and otherwise harmonic) are a median 0.6% off, or 12 cm⁻¹, with 12 too high. 30 are within 6%, and the worst is 7% off. Of 23 differences of 20 cm⁻¹ or more between like bands, 23 have the right sign, and their median error is 30%. That passed our marks, which were a median of 2.5%, nine in ten within 6%, four signs in five, and differences to 50%.", "Intensities weren't checked on surfaces. In 21 measured bands of 8 small gases, r²SCAN+rVV10's are a median 18% off, and lie between 0.7 and 1.6 times the measured ones, which are themselves unsure by 10 to 20%.", "On 10 structures, letting one more shell of atoms move moved the bands above 1200 cm⁻¹ by a median of under 0.1% (at most 0.9%), and moved or split the lower ones by a median 0.7% (at most 7.4%). The former's intensities of over 10 km/mol changed by a median of under 1% (at most 87%).", "On 10 structures, a cutoff of 800 eV with finer grids (or on a metal a finer k-mesh and semicore shells) moved the bands above 1200 cm⁻¹ by a median 0.4% (at most 0.9%), and moved or split the lower ones by a median 0.2% (at most 2.1%). The former's intensities of over 10 km/mol changed by a median 3% (at most 25%).", "Wavenumbers are unscaled, and are for this one structure at rest, with its periodic images moving in phase. Overtones, Fermi resonances, line widths, temperature, other conformers and sites, and coupling to groups that are held are all left out."], "after_the_step": {"moving_atoms": "Si₃H₂Cl₂", "modes_given": "9 of 21", "bands": [{"assignment": "Si–H stretch of SiH on two Cl and Si", "at": "Si145", "modes": 1, "harmonic_per_cm": {"r²SCAN+rVV10": 2208, "rev-vdW-DF2": 2130, "PBEsol": 2142}, "with_anharmonicity_per_cm": 2128, "harmonic_with_D_per_cm": 1589, "normal_intensity_km_per_mol": {"r²SCAN+rVV10": 0.3, "rev-vdW-DF2": 0.3, "PBEsol": 0.6}, "in_plane_intensity_km_per_mol": {"PBEsol": 170}, "bond_Å": {"r²SCAN+rVV10": 1.481, "rev-vdW-DF2": 1.494, "PBEsol": 1.496}, "force_constant_eV_per_Å2": 17.0}, {"assignment": "Si–H stretch of SiH on Ge and two Si", "at": "Si11", "modes": 1, "harmonic_per_cm": {"r²SCAN+rVV10": 2162, "rev-vdW-DF2": 2082, "PBEsol": 2094}, "with_anharmonicity_per_cm": 2082, "harmonic_with_D_per_cm": 1555, "normal_intensity_km_per_mol": {"r²SCAN+rVV10": 9.7, "rev-vdW-DF2": 9.7, "PBEsol": 7.5}, "in_plane_intensity_km_per_mol": {"PBEsol": 5.0}, "bond_Å": {"r²SCAN+rVV10": 1.492, "rev-vdW-DF2": 1.506, "PBEsol": 1.507}, "force_constant_eV_per_Å2": 16.2}, {"assignment": "bend of SiH on two Cl and Si", "at": "Si145", "modes": 1, "harmonic_per_cm": {"r²SCAN+rVV10": 779, "rev-vdW-DF2": 744, "PBEsol": 736}, "normal_intensity_km_per_mol": {"r²SCAN+rVV10": 0.1, "rev-vdW-DF2": 0.1, "PBEsol": 0.2}, "in_plane_intensity_km_per_mol": {"PBEsol": 52}}, {"assignment": "bend of SiH on two Cl and Si", "at": "Si145", "modes": 1, "harmonic_per_cm": {"r²SCAN+rVV10": 742, "rev-vdW-DF2": 710, "PBEsol": 703}, "harmonic_with_D_per_cm": 579, "normal_intensity_km_per_mol": {"r²SCAN+rVV10": 72, "rev-vdW-DF2": 64, "PBEsol": 66}, "in_plane_intensity_km_per_mol": {"PBEsol": 86}}, {"assignment": "bend of SiH on Ge and two Si", "at": "Si11", "modes": 2, "harmonic_per_cm": {"r²SCAN+rVV10": 614, "rev-vdW-DF2": 586, "PBEsol": 578}, "range_per_cm": [606, 619], "harmonic_with_D_per_cm": 463, "normal_intensity_km_per_mol": {"r²SCAN+rVV10": 0.6, "rev-vdW-DF2": 0.6, "PBEsol": 0.7}, "in_plane_intensity_km_per_mol": {"PBEsol": 550}}, {"assignment": "antisymmetric Si–Cl stretch of Cl on Si", "at": "Cl146 Cl147", "modes": 1, "harmonic_per_cm": {"r²SCAN+rVV10": 564, "rev-vdW-DF2": 536, "PBEsol": 554}, "normal_intensity_km_per_mol": {"r²SCAN+rVV10": 0.4, "rev-vdW-DF2": 0.5, "PBEsol": 0.4}, "in_plane_intensity_km_per_mol": {"PBEsol": 110}, "bond_Å": {"r²SCAN+rVV10": 2.053, "rev-vdW-DF2": 2.073, "PBEsol": 2.059}, "force_constant_eV_per_Å2": 14.6}, {"assignment": "symmetric Si–Cl stretch of Cl on Si", "at": "Cl146 Cl147", "share_percent": 60, "mixed_with": "Si–Si stretch of SiH on two Cl and Si (30%)", "modes": 1, "harmonic_per_cm": {"r²SCAN+rVV10": 535, "rev-vdW-DF2": 512, "PBEsol": 523}, "normal_intensity_km_per_mol": {"r²SCAN+rVV10": 24, "rev-vdW-DF2": 20, "PBEsol": 23}, "in_plane_intensity_km_per_mol": {"PBEsol": 2.6}, "bond_Å": {"r²SCAN+rVV10": 2.054, "rev-vdW-DF2": 2.074, "PBEsol": 2.06}, "force_constant_eV_per_Å2": 14.5}, {"assignment": "Si–Si stretch of SiH on two Cl and Si", "at": "Si145", "share_percent": 33, "mixed_with": "symmetric Si–Cl stretch of Cl on Si (29%); motion of the slab's own bonds (29%)", "modes": 1, "harmonic_per_cm": {"r²SCAN+rVV10": 448, "rev-vdW-DF2": 430, "PBEsol": 436}, "normal_intensity_km_per_mol": {"r²SCAN+rVV10": 5.8, "rev-vdW-DF2": 6.7, "PBEsol": 4.7}, "in_plane_intensity_km_per_mol": {"PBEsol": 3.8}, "bond_Å": {"r²SCAN+rVV10": 2.319, "rev-vdW-DF2": 2.329, "PBEsol": 2.328}, "force_constant_eV_per_Å2": 9.9}], "agreement": "rev-vdW-DF2's wavenumbers lie a mean 4.2% below r²SCAN+rVV10's, and it agrees on the order of 11 of 11 pairs of bands 20 to 200 cm⁻¹ apart. PBEsol's wavenumbers lie a mean 3.7% below r²SCAN+rVV10's, and it agrees on the order of 11 of 11 pairs of bands 20 to 200 cm⁻¹ apart.", "positions_Å": "Si11 8.49 7.83 13.85; Si12 10.89 7.76 13.78; Si145 11.86 7.75 15.88; Cl146 11.26 9.42 16.92; Cl147 11.25 6.05 16.87; H148 8.05 7.84 15.28; H149 13.34 7.74 15.88"}, "difference_spectrum": {"about": "r²SCAN+rVV10's harmonic spectrum of the moving groups alone, after the step less before, for a field along the normal, with Gaussian lines 20 cm⁻¹ wide at half height. These are its largest peaks above 950 cm⁻¹ that come from the bands given, each as the km/mol of one line of the same height. A band that only shifts makes a loss beside a gain, though one of the two can be too low or too weak to be listed. Gases aren't included. Nor are any groups that were held, whose intensities can change by as much or more, as an adsorbate screens or turns them.", "peaks": [{"per_cm": 2162, "gain": 9.7, "mostly": "Si–H stretch of SiH on Ge and two Si"}]}, "notes": ["No bands were calculated before the step, where the reacting site has only bare atoms."], "run_times": ["r²SCAN+rVV10 relaxation in VASP, after a rough warm-up in PBEsol (149 atoms): 889 s on 32 vCPUs (AMD EPYC).", "r²SCAN+rVV10 force constants and dipole derivatives by finite differences in VASP, after a rough warm-up in PBEsol, 2 runs (149 atoms): 8,177 to 8,820 s each on 32 vCPUs (AMD EPYC).", "r²SCAN+rVV10 forces in two fields along the normal in VASP, after a rough warm-up in PBEsol (149 atoms): 1,385 s on 32 vCPUs (Intel Xeon).", "rev-vdW-DF2 relaxation in VASP, after a rough warm-up in PBEsol (149 atoms): 1,657 s on 16 vCPUs (AMD EPYC).", "rev-vdW-DF2 force constants and dipole derivatives by finite differences in VASP, after a rough warm-up in PBEsol (149 atoms): 13,970 s on 16 vCPUs (AMD EPYC).", "rev-vdW-DF2 forces in two fields along the normal in VASP, after a rough warm-up in PBEsol (149 atoms): 1,115 s on 16 vCPUs (AMD EPYC).", "PBEsol relaxation in VASP, after a rough warm-up in PBEsol (149 atoms): 1,242 s on 16 vCPUs (AMD EPYC).", "PBEsol force constants and dipole derivatives by finite differences in VASP, after a rough warm-up in PBEsol (149 atoms): 9,779 s on 16 vCPUs (AMD EPYC).", "PBEsol Born charges by perturbation theory in VASP, after a rough warm-up in PBEsol (149 atoms): 3,242 s on 16 vCPUs (Intel Xeon).", "PBEsol forces in two fields along the normal in VASP, after a rough warm-up in PBEsol (149 atoms): 733 s on 16 vCPUs (AMD EPYC)."]}